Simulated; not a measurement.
{"formula": "MnB4", "space_group": "Pnnm", "property": "a calculation that gave no result", "of": {"calculation": "a search for hops corrected by DFT", "settings": {"ion": "B", "by": "vacancy", "directions": 1}}, "method": {"name": "a search for hops corrected by DFT, for the crystal as relaxed in r²SCAN", "program": "UPET 0.3.1, and the DFT code"}, "notes": ["Those differ slightly, which adds to the error of any difference between the runs, and can by itself fail a check.", "The remaining notes are on the crystal's structure and ground state.", "r²SCAN can give a metal moments that are too large, or that the real one lacks, and can choose the wrong order."], "structure": {"cell": {"a": 4.594, "b": 5.336, "c": 2.938}, "sites": [["Mn", "2a", 0, 0, 0], ["B", "4g", 0.1666, 0.3691, 0], ["B", "4g", 0.2345, 0.6835, 0]], "relaxed_in": "r²SCAN", "starting_structure": "a calculated one from the Materials Project"}, "ground_state": {"method": "r²SCAN", "program": "dft", "energy_above_hull_meV_per_atom": 0, "magnetic_order": "antiferromagnetic"}, "notes_on_the_results": {"notes": ["No barrier is given for B by vacancies, since DFT didn't settle the saddle in 10 steps from the learned potential's structure. The search ran in the learned potential PET-OMat, in a supercell of 80 atoms that repeats every 9.2 Å, with the crystal's lattice held. The vacancy is neutral, since the crystal is a metal. As the potential relaxes it, without DFT, the vacancy is lowest at B2. It is 0.78 eV higher at B1. Energies are counted from the vacancy's lowest form, and the potential's values, with the same correction for the cell's size, are in brackets. Those values and all of the potential's other figures below come from structures that the potential relaxed and DFT didn't. The vacancy's hop calculated in r²SCAN is one from B2 to B1, of 1.83 Å, with its saddle at 1.38 eV (1.31). DFT's steps broke off before they had settled the saddle at 1.38 eV, so that energy is only the last step's, and is no result. The potential's own energies, on structures that it relaxed and DFT didn't, give 1.31 eV. Taken as they stand, DFT's give a path along c at 1.38 eV, which includes +0.01 eV for the cell's size, from structures that the potential relaxed and DFT didn't. That figure comes from a run that broke down, so it is no result. In the supercell the potential has 1.30 eV for the saddle that limits its own easiest path, and on the same structures, with no atom moved, a second potential, MACE-MPA-0, has 1.23 eV."]}, "run_times": {"this_calculation": ["The learned potential PET-OMat, relaxations and nudged elastic bands for a vacancy's hops, then single points of the smaller cell in MACE-MPA-0 (79 atoms, at least 3 paths, minima and saddles relaxed again with 319 atoms): 2.8 min on 16 vCPUs (Intel Xeon).", "The learned potential PET-OMat, finite-difference Hessian to precondition DFT's steps, 2 runs (79 atoms): 53 to 71 s each on 4 vCPUs (AMD EPYC).", "r²SCAN single point, 4 runs (79 atoms, 96 k-points, spin-polarised): 7.3 to 20 min each on 16 vCPUs (AMD EPYC), summing to 60 min.", "r²SCAN single point, 5 runs (79 atoms, 96 k-points, spin-polarised): 19 to 44 min each on 32 vCPUs, summing to 2.3 h.", "r²SCAN single point, 3 runs (79 atoms, 96 k-points, spin-polarised): 2.6 to 4.5 min each on 16 vCPUs (AMD EPYC), summing to 9.9 min.", "r²SCAN single point, with its SCF unconverged, 5 runs (79 atoms, 96 k-points, spin-polarised): 39 to 46 min each on 16 vCPUs (AMD EPYC), summing to 3.6 h.", "r²SCAN single point, 2 runs (79 atoms, 96 k-points, spin-polarised): 3.4 to 4.0 min each on 16 vCPUs (AMD EPYC).", "Together these used 153 vCPU-hours."]}}